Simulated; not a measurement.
{"material": "amorphous Ca₀.₉Ta₀.₁O₁.₁₅ on GaN", "family": "amorphous insulators on GaN and silicon carbide", "design": {"channel": "GaN", "host": "Ca", "guest": "Ta", "share": 0.1, "nitrogen": 0}, "what": "one cell of amorphous Ca₀.₉Ta₀.₁O₁.₁₅", "formula": "Ca50Ta6O65", "method": "Quenched from the melt with the learned potential PET-MAD, which also gave the vibrations, and relaxed with its cell in r²SCAN (our DFT code). The gap with vibrations is from one snapshot, so its difference from the gap at rest is noisy. A gap is at Γ. It passes over one filled level for every 20 anions, and up to as many empty ones that are spread over fewer than ten atoms. Our DFT code is version 0.2.0, and VASP is version 6.6.1, in our patched build r10. PET-MAD gives forces in two ways, as the gradient of its energy and by a quicker direct prediction, which needn't agree with it. This cell was quenched with the gradient, and the glasses in the method's own check against measurements with the direct forces. The optical permittivity is from r²SCAN in VASP.", "check_against_measurements": {"summary": "Barriers for holes were compared with 18 photoemission values from three groups, mostly of simple oxides on GaN. A change of insulator within one group's values was 0.63 eV off, against 1.03 eV for predicting no change, but among the metal oxides alone it was hardly better than predicting no change. Barriers for electrons failed the same check (1.6 eV off, no better than no change), and oxynitrides, the interface's own dipole and the other properties are unchecked.", "properties": {"barrier for holes": {"bar": "missed, with an error in a change of 0.63 eV, where 0.5 was allowed and predicting no change gives 1.03", "least_change_taken_as_resolved": "0.65 eV"}}, "failed": {"barrier for electrons": "an error in a change of 1.63 eV, against a bar of 0.50 and 1.60 for predicting no change"}}, "known_limit": "Against 12 measured cases on GaN and SiC, ten of this method's conduction edges were within about 0.8 eV, as often high as low. MgO's was about 3 eV too low, and that of an oxide of Al and Ti 1.5 eV too high. So a change in the barrier for electrons between insulators was no better than predicting none.", "caveats": ["By our own rule, a cell is partly crystallised if its cations' strongest Bragg peak is over half a perfect crystal's. Glassy ones have 0.15 to 0.4 of it, and some lie between.", "The hybrid's gaps of these glasses can miss those of real films by about 2 eV either way. Silica's is 9.9 eV against a measured 8.9 (Afanas'ev and Stesmans, 2000), and MgO's barriers on GaN are 2.3 eV for holes and 0.1 for electrons, against a measured 1.2 and 2.8 (Supardan and colleagues, 2019)."], "quench_ps": 13.8, "partly_crystallised": false, "density_g_cm3": 3.723, "optical_permittivity_zz": 3.393, "gap_ev": {"r2scan": 3.597, "hse06": 4.55, "dielectric_dependent_pbe0": 5.666, "dielectric_dependent_pbe0_with_vibrations": 5.36}, "cations": {"Ca": {"anions_around": 5.54, "median_bond_angstrom": 2.364}, "Ta": {"anions_around": 5.5, "median_bond_angstrom": 1.966}}, "largest_force_left_ev_angstrom": 0.029, "structure_from_learned_potential": {"lattice_angstrom": [[12.277, 0.0, 0.0], [0.0, 12.277, 0.0], [0.0, 0.0, 12.277]], "sites_fractional": [["Ca", 0.458, 0.2343, 0.5285], ["Ca", 0.0706, 0.2946, 0.8626], ["O", 0.7671, 0.4099, 0.7397], ["Ca", 0.8672, 0.7541, 0.5661], ["O", 0.1663, 0.4292, 0.1758], ["O", 0.3887, 0.9558, 0.2809], ["O", 0.8285, 0.0835, 0.7075], ["Ca", 0.9168, 0.5555, 0.4023], ["Ca", 0.2385, 0.1397, 0.6426], ["O", 0.1738, 0.171, 0.2603], ["Ca", 0.3106, 0.1082, 0.3622], ["O", 0.8914, 0.0615, 0.447], ["Ca", 0.2209, 0.0456, 0.8817], ["O", 0.3294, 0.6874, 0.8114], ["O", 0.4195, 0.8137, 0.6101], ["O", 0.9607, 0.7481, 0.3971], ["Ca", 0.2828, 0.9174, 0.5256], ["Ca", 0.7392, 0.9269, 0.7688], ["O", 0.7917, 0.4225, 0.4426], ["Ca", 0.3057, 0.7418, 0.9936], ["O", 0.9559, 0.5855, 0.5713], ["O", 0.9675, 0.9788, 0.2471], ["O", 0.4589, 0.2306, 0.3341], ["O", 0.4346, 0.7955, 0.1416], ["Ca", 0.8136, 0.4279, 0.9221], ["Ca", 0.6481, 0.5494, 0.3977], ["O", 0.3849, 0.0723, 0.5429], ["O", 0.3088, 0.3234, 0.6067], ["Ca", 0.0133, 0.7538, 0.95], ["O", 0.7881, 0.0926, 0.1416], ["O", 0.3194, 0.4056, 0.347], ["Ca", 0.1224, 0.6763, 0.4926], ["Ca", 0.5782, 0.8908, 0.2351], ["Ta", 0.8307, 0.071, 0.2981], ["O", 0.5236, 0.0064, 0.1071], ["Ca", 0.0493, 0.2098, 0.3883], ["O", 0.71, 0.7055, 0.4715], ["O", 0.694, 0.1246, 0.357], ["Ca", 0.7194, 0.0983, 0.9754], ["Ca", 0.3537, 0.3244, 0.7884], ["O", 0.1467, 0.0723, 0.4889], ["O", 0.2838, 0.6107, 0.4027], ["Ta", 0.3429, 0.6889, 0.6635], ["Ca", 0.5912, 0.167, 0.1956], ["O", 0.0676, 0.7144, 0.775], ["Ca", 0.5479, 0.3945, 0.0025], ["O", 0.1582, 0.6283, 0.9859], ["Ca", 0.6719, 0.2904, 0.4308], ["O", 0.5822, 0.7582, 0.8286], ["O", 0.6225, 0.3495, 0.2484], ["O", 0.5946, 0.2243, 0.0171], ["O", 0.0139, 0.2816, 0.552], ["Ca", 0.607, 0.7556, 0.6281], ["Ca", 0.7299, 0.2244, 0.763], ["O", 0.8495, 0.2277, 0.916], ["Ca", 0.0373, 0.5466, 0.0932], ["O", 0.2204, 0.8805, 0.1388], ["O", 0.7832, 0.5753, 0.271], ["O", 0.511, 0.407, 0.8184], ["Ca", 0.8886, 0.4011, 0.603], ["Ca", 0.8034, 0.389, 0.2492], ["Ca", 0.0333, 0.9373, 0.4319], ["Ca", 0.23, 0.2604, 0.1173], ["O", 0.2468, 0.5645, 0.6306], ["Ca", 0.7201, 0.065, 0.5438], ["Ca", 0.7967, 0.7561, 0.3179], ["O", 0.8949, 0.4203, 0.0947], ["O", 0.5956, 0.0227, 0.8559], ["Ta", 0.469, 0.3843, 0.2802], ["O", 0.7933, 0.7382, 0.7268], ["O", 0.0045, 0.8981, 0.624], ["O", 0.4197, 0.5938, 0.0063], ["O", 0.3083, 0.0931, 0.0803], ["O", 0.4723, 0.5966, 0.6425], ["O", 0.6629, 0.5427, 0.9888], ["O", 0.632, 0.234, 0.6026], ["O", 0.2287, 0.3836, 0.91], ["O", 0.0912, 0.4814, 0.4044], ["O", 0.5007, 0.5388, 0.2748], ["Ca", 0.9251, 0.5951, 0.7497], ["Ca", 0.3724, 0.4836, 0.5141], ["O", 0.8964, 0.2196, 0.2776], ["Ca", 0.8011, 0.6132, 0.0983], ["Ca", 0.4733, 0.9905, 0.6964], ["Ca", 0.5025, 0.5943, 0.8486], ["O", 0.0764, 0.1622, 0.0156], ["O", 0.4092, 0.3653, 0.1385], ["Ca", 0.6026, 0.4235, 0.6626], ["Ca", 0.739, 0.706, 0.8943], ["O", 0.08, 0.9134, 0.8678], ["O", 0.8952, 0.6046, 0.9323], ["O", 0.5311, 0.409, 0.4633], ["O", 0.3585, 0.143, 0.8019], ["O", 0.8264, 0.9346, 0.9355], ["Ta", 0.2046, 0.5082, 0.3091], ["O", 0.1669, 0.6369, 0.2269], ["Ta", 0.1112, 0.8565, 0.7238], ["Ta", 0.3626, 0.9535, 0.1227], ["Ca", 0.1139, 0.043, 0.1515], ["Ca", 0.4656, 0.1147, 0.9476], ["O", 0.1813, 0.8343, 0.3915], ["O", 0.634, 0.9345, 0.6216], ["Ca", 0.9216, 0.2321, 0.0893], ["O", 0.0372, 0.4412, 0.7534], ["Ca", 0.8308, 0.8957, 0.1106], ["O", 0.0921, 0.1434, 0.7672], ["Ca", 0.5439, 0.6401, 0.1228], ["Ca", 0.3093, 0.7621, 0.2892], ["Ca", 0.1702, 0.556, 0.817], ["Ca", 0.9871, 0.111, 0.615], ["O", 0.6796, 0.7751, 0.1073], ["O", 0.2318, 0.9558, 0.7126], ["O", 0.7521, 0.9281, 0.2859], ["O", 0.2073, 0.7719, 0.6199], ["O", 0.3712, 0.9185, 0.9637], ["Ca", 0.5528, 0.8726, 0.9647], ["Ca", 0.0651, 0.7922, 0.2414], ["O", 0.9387, 0.739, 0.124], ["Ca", 0.2848, 0.49, 0.043], ["Ca", 0.9532, 0.0635, 0.8689], ["Ca", 0.1339, 0.4087, 0.5954]]}, "structure_after_r2scan": {"lattice_angstrom": [[12.184, -0.079, -0.136], [-0.079, 12.185, 0.053], [-0.136, 0.053, 12.407]], "sites_fractional": [["Ca", 0.456, 0.2361, 0.5317], ["Ca", 0.0689, 0.2941, 0.8637], ["O", 0.77, 0.4143, 0.7396], ["Ca", 0.8691, 0.7518, 0.5667], ["O", 0.1638, 0.4281, 0.1756], ["O", 0.3933, 0.9568, 0.275], ["O", 0.8297, 0.0834, 0.7065], ["Ca", 0.9158, 0.5557, 0.4038], ["Ca", 0.2393, 0.1402, 0.6442], ["O", 0.1764, 0.1668, 0.2612], ["Ca", 0.3143, 0.1027, 0.363], ["O", 0.8924, 0.0598, 0.4464], ["Ca", 0.2215, 0.046, 0.8811], ["O", 0.3321, 0.6843, 0.8117], ["O", 0.4193, 0.8132, 0.6108], ["O", 0.961, 0.7472, 0.3976], ["Ca", 0.2794, 0.9177, 0.5304], ["Ca", 0.7361, 0.9286, 0.7683], ["O", 0.7903, 0.4212, 0.4416], ["Ca", 0.3096, 0.7395, 0.9896], ["O", 0.9558, 0.5829, 0.5724], ["O", 0.9689, 0.9774, 0.2491], ["O", 0.4604, 0.2302, 0.3388], ["O", 0.4332, 0.7941, 0.1384], ["Ca", 0.8054, 0.4289, 0.9248], ["Ca", 0.6484, 0.548, 0.3953], ["O", 0.3849, 0.0721, 0.5455], ["O", 0.3087, 0.3242, 0.6075], ["Ca", 0.0173, 0.7521, 0.9495], ["O", 0.7903, 0.0929, 0.1413], ["O", 0.3172, 0.4046, 0.3476], ["Ca", 0.1243, 0.6752, 0.4915], ["Ca", 0.5776, 0.8924, 0.2346], ["Ta", 0.8323, 0.0721, 0.2979], ["O", 0.526, 0.0078, 0.1039], ["Ca", 0.0548, 0.2102, 0.3893], ["O", 0.7101, 0.7045, 0.4711], ["O", 0.696, 0.127, 0.353], ["Ca", 0.7182, 0.1017, 0.9781], ["Ca", 0.353, 0.3277, 0.7886], ["O", 0.1471, 0.0717, 0.4917], ["O", 0.2834, 0.6107, 0.4015], ["Ta", 0.3441, 0.6875, 0.6652], ["Ca", 0.588, 0.1696, 0.1955], ["O", 0.0671, 0.7116, 0.7766], ["Ca", 0.5424, 0.3984, 0.0051], ["O", 0.1599, 0.6259, 0.9855], ["Ca", 0.6666, 0.2898, 0.43], ["O", 0.5863, 0.7645, 0.8295], ["O", 0.6204, 0.3531, 0.251], ["O", 0.5953, 0.229, 0.02], ["O", 0.0125, 0.2799, 0.55], ["Ca", 0.6086, 0.7547, 0.6262], ["Ca", 0.7294, 0.2225, 0.762], ["O", 0.8488, 0.2273, 0.9158], ["Ca", 0.0358, 0.5481, 0.0927], ["O", 0.2189, 0.8809, 0.1368], ["O", 0.7821, 0.576, 0.27], ["O", 0.5149, 0.4068, 0.8192], ["Ca", 0.8863, 0.3971, 0.601], ["Ca", 0.8036, 0.3878, 0.2511], ["Ca", 0.0328, 0.9362, 0.431], ["Ca", 0.2298, 0.258, 0.1191], ["O", 0.247, 0.5637, 0.6281], ["Ca", 0.7212, 0.0647, 0.542], ["Ca", 0.7943, 0.7565, 0.3186], ["O", 0.8901, 0.4217, 0.0964], ["O", 0.5963, 0.029, 0.8533], ["Ta", 0.4659, 0.3848, 0.2827], ["O", 0.7924, 0.7366, 0.7241], ["O", 0.0045, 0.8967, 0.6222], ["O", 0.4227, 0.5888, 0.0043], ["O", 0.3077, 0.0931, 0.075], ["O", 0.4746, 0.5964, 0.646], ["O", 0.6618, 0.546, 0.9868], ["O", 0.6342, 0.234, 0.6011], ["O", 0.2306, 0.3835, 0.9108], ["O", 0.0887, 0.4797, 0.4028], ["O", 0.4969, 0.5409, 0.2741], ["Ca", 0.9215, 0.5878, 0.75], ["Ca", 0.3717, 0.4849, 0.5138], ["O", 0.9019, 0.22, 0.2768], ["Ca", 0.8002, 0.6129, 0.0986], ["Ca", 0.4732, 0.9898, 0.6975], ["Ca", 0.5097, 0.5952, 0.8508], ["O", 0.0738, 0.1619, 0.016], ["O", 0.4058, 0.3624, 0.1415], ["Ca", 0.603, 0.4261, 0.6639], ["Ca", 0.7472, 0.7144, 0.894], ["O", 0.0777, 0.9131, 0.8652], ["O", 0.8966, 0.6019, 0.9317], ["O", 0.5291, 0.4109, 0.4629], ["O", 0.3588, 0.146, 0.8012], ["O", 0.8207, 0.9313, 0.9362], ["Ta", 0.2014, 0.5076, 0.3085], ["O", 0.163, 0.6373, 0.2267], ["Ta", 0.1106, 0.8546, 0.7245], ["Ta", 0.3628, 0.9528, 0.1187], ["Ca", 0.1133, 0.0413, 0.151], ["Ca", 0.4665, 0.1172, 0.946], ["O", 0.1838, 0.8357, 0.3912], ["O", 0.6319, 0.9358, 0.6203], ["Ca", 0.9221, 0.234, 0.0901], ["O", 0.0397, 0.4387, 0.751], ["Ca", 0.8308, 0.8968, 0.1121], ["O", 0.0924, 0.1441, 0.7677], ["Ca", 0.5444, 0.6412, 0.1242], ["Ca", 0.3091, 0.7633, 0.2886], ["Ca", 0.1714, 0.5548, 0.8177], ["Ca", 0.9879, 0.1088, 0.6142], ["O", 0.6799, 0.7763, 0.1109], ["O", 0.2337, 0.9545, 0.7156], ["O", 0.752, 0.9287, 0.2856], ["O", 0.2055, 0.7703, 0.6228], ["O", 0.372, 0.9188, 0.962], ["Ca", 0.5568, 0.8756, 0.965], ["Ca", 0.0633, 0.7925, 0.2424], ["O", 0.9402, 0.7401, 0.1194], ["Ca", 0.2835, 0.4891, 0.0456], ["Ca", 0.9523, 0.0635, 0.8691], ["Ca", 0.1322, 0.4091, 0.5961]]}, "run_times": ["r²SCAN and HSE06 on the channel's crystal in our DFT code (4 atoms): 11 s on 16 vCPUs (Intel Xeon).", "melt and quench of the insulator on the channel with PET-MAD, 10 runs (298 atoms): 1,281 to 9,546 s each on 16 vCPUs (AMD EPYC).", "r²SCAN relaxation of the stack in our DFT code, 10 runs (388 atoms): 786 to 1,795 s each on 16 vCPUs (Intel Xeon).", "melt, quench and vibrations of the glass with PET-MAD, on its energy's gradient, 6 runs (121 atoms): 3,765 to 4,994 s each on 4 vCPUs (AMD EPYC, Intel Xeon).", "r²SCAN relaxation of the glass in our DFT code, 6 runs (121 atoms): 132 to 537 s each on 16 vCPUs (AMD EPYC).", "levels of the glass in our DFT code, once with HSE06 and twice with dielectric-dependent PBE0, 6 runs (121 atoms): 361 to 793 s each on 16 vCPUs (AMD EPYC)."]}